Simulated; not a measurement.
{"material": "amorphous BeSiO₃ on GaN", "family": "amorphous insulators on GaN and silicon carbide", "design": {"channel": "GaN", "host": "Si", "guest": "Be", "share": 0.5, "nitrogen": 0}, "what": "one periodic stack of amorphous BeSiO₃ and GaN(0001), with two interfaces", "formula": "Be27Ga120H18N120O90Si27", "method": "Quenched from the melt with the learned potential PET-MAD, and partly relaxed in r²SCAN with the channel's inner planes held. The barriers use this stack's line-up, HSE06 edges for the channel, and dielectric-dependent PBE0 edges for the vibrating glass. The channel is two mirrored halves, whose backs are capped with hydrogen and face each other across a gap.", "check_against_measurements": {"summary": "Barriers for holes were compared with 18 photoemission values from three groups, mostly of simple oxides on GaN. A change of insulator within one group's values was 0.63 eV off, against 1.03 eV for predicting no change, but among the metal oxides alone it was hardly better than predicting no change. Barriers for electrons failed the same check (1.6 eV off, no better than no change), and oxynitrides, the interface's own dipole and the other properties are unchecked.", "properties": {"barrier for holes": {"bar": "missed, with an error in a change of 0.63 eV, where 0.5 was allowed and predicting no change gives 1.03", "least_change_taken_as_resolved": "0.65 eV"}}, "failed": {"barrier for electrons": "an error in a change of 1.63 eV, against a bar of 0.50 and 1.60 for predicting no change"}}, "known_limit": "Against 12 measured cases on GaN and SiC, ten of this method's conduction edges were within about 0.8 eV, as often high as low. MgO's was about 3 eV too low, and that of an oxide of Al and Ti 1.5 eV too high. So a change in the barrier for electrons between insulators was no better than predicting none.", "caveats": ["By our own rule, a cell is partly crystallised if its cations' strongest Bragg peak is over half a perfect crystal's. Glassy ones have 0.15 to 0.4 of it, and some lie between.", "The hybrid's gaps of these glasses can miss those of real films by about 2 eV either way. Silica's is 9.9 eV against a measured 8.9 (Afanas'ev and Stesmans, 2000), and MgO's barriers on GaN are 2.3 eV for holes and 0.1 for electrons, against a measured 1.2 and 2.8 (Supardan and colleagues, 2019)."], "against_photoemission": "This very pair wasn't compared. In the check's SiO₂ on GaN, the barrier for holes is within 0.1 eV of the median of 2 series of measurements (whose values span 1.2 eV). This design may miss by another amount.", "quench_ps": 13.8, "partly_crystallised": false, "strongest_bragg_peak_of_the_cations": 0.234, "barriers_ev": {"electrons": 4.188, "holes": 1.64}, "r2scan_gap_at_one_k_point_ev": 1.679, "largest_force_left_ev_angstrom": 0.04, "structure_from_learned_potential": {"lattice_angstrom": [[9.567, 5.524, 0.0], [-9.567, 5.524, 0.0], [0.0, 0.0, 46.542]], "sites_fractional": [["Ga", 0.0003, 0.5032, 0.5998], ["Ga", 0.1656, 0.8346, 0.5987], ["Ga", 0.0075, 0.9997, 0.6062], ["Ga", 0.1678, 0.3353, 0.6009], ["Ga", 0.3361, 0.668, 0.5994], ["Ga", 0.3336, 0.1653, 0.6024], ["Ga", 0.4972, 0.5029, 0.601], ["Ga", 0.6616, 0.8312, 0.6052], ["Ga", 0.4989, 0.9986, 0.6034], ["Ga", 0.6609, 0.3305, 0.6036], ["Ga", 0.8294, 0.6707, 0.6041], ["Ga", 0.8358, 0.1741, 0.603], ["N", 0.1663, 0.668, 0.5873], ["N", 0.3348, 0.0006, 0.588], ["N", 0.1677, 0.167, 0.5894], ["N", 0.3296, 0.5004, 0.5869], ["N", 0.5016, 0.8357, 0.5876], ["N", 0.498, 0.3338, 0.5893], ["N", 0.665, 0.6695, 0.5887], ["N", 0.8371, 0.0024, 0.5934], ["N", 0.6662, 0.1661, 0.5895], ["N", 0.8296, 0.5008, 0.5909], ["N", 0.997, 0.8328, 0.5886], ["N", 0.9992, 0.3359, 0.5875], ["Ga", 0.167, 0.6668, 0.5457], ["Ga", 0.3347, 0.0006, 0.5464], ["Ga", 0.1665, 0.1659, 0.5474], ["Ga", 0.3328, 0.4999, 0.5459], ["Ga", 0.5012, 0.8344, 0.5466], ["Ga", 0.4996, 0.3332, 0.5471], ["Ga", 0.6666, 0.6677, 0.5472], ["Ga", 0.834, 0.9998, 0.5487], ["Ga", 0.6665, 0.1663, 0.5474], ["Ga", 0.832, 0.5004, 0.5475], ["Ga", 0.9986, 0.8334, 0.5469], ["Ga", 0.9998, 0.3332, 0.5462], ["N", 0.0, 0.5, 0.5333], ["N", 0.1667, 0.8333, 0.5333], ["N", 0.0, 0.0, 0.5333], ["N", 0.1667, 0.3333, 0.5333], ["N", 0.3333, 0.6667, 0.5333], ["N", 0.3333, 0.1667, 0.5333], ["N", 0.5, 0.5, 0.5333], ["N", 0.6667, 0.8333, 0.5333], ["N", 0.5, 0.0, 0.5333], ["N", 0.6667, 0.3333, 0.5333], ["N", 0.8333, 0.6667, 0.5333], ["N", 0.8333, 0.1667, 0.5333], ["Ga", 0.0, 0.5, 0.4912], ["Ga", 0.1667, 0.8333, 0.4912], ["Ga", 0.0, 0.0, 0.4912], ["Ga", 0.1667, 0.3333, 0.4912], ["Ga", 0.3333, 0.6667, 0.4912], ["Ga", 0.3333, 0.1667, 0.4912], ["Ga", 0.5, 0.5, 0.4912], ["Ga", 0.6667, 0.8333, 0.4912], ["Ga", 0.5, 0.0, 0.4912], ["Ga", 0.6667, 0.3333, 0.4912], ["Ga", 0.8333, 0.6667, 0.4912], ["Ga", 0.8333, 0.1667, 0.4912], ["N", 0.1667, 0.6667, 0.4775], ["N", 0.3333, 1.0, 0.4775], ["N", 0.1667, 0.1667, 0.4775], ["N", 0.3333, 0.5, 0.4775], ["N", 0.5, 0.8333, 0.4775], ["N", 0.5, 0.3333, 0.4775], ["N", 0.6667, 0.6667, 0.4775], ["N", 0.8333, 1.0, 0.4775], ["N", 0.6667, 0.1667, 0.4775], ["N", 0.8333, 0.5, 0.4775], ["N", 0.0, 0.8333, 0.4775], ["N", 1.0, 0.3333, 0.4775], ["Ga", 0.1667, 0.6667, 0.4354], ["Ga", 0.3333, 1.0, 0.4354], ["Ga", 0.1667, 0.1667, 0.4354], ["Ga", 0.3333, 0.5, 0.4354], ["Ga", 0.5, 0.8333, 0.4354], ["Ga", 0.5, 0.3333, 0.4354], ["Ga", 0.6667, 0.6667, 0.4354], ["Ga", 0.8333, 1.0, 0.4354], ["Ga", 0.6667, 0.1667, 0.4354], ["Ga", 0.8333, 0.5, 0.4354], ["Ga", 0.0, 0.8333, 0.4354], ["Ga", 1.0, 0.3333, 0.4354], ["N", 0.0, 0.5, 0.4217], ["N", 0.1667, 0.8333, 0.4217], ["N", 0.0, 0.0, 0.4217], ["N", 0.1667, 0.3333, 0.4217], ["N", 0.3333, 0.6667, 0.4217], ["N", 0.3333, 0.1667, 0.4217], ["N", 0.5, 0.5, 0.4217], ["N", 0.6667, 0.8333, 0.4217], ["N", 0.5, 0.0, 0.4217], ["N", 0.6667, 0.3333, 0.4217], ["N", 0.8333, 0.6667, 0.4217], ["N", 0.8333, 0.1667, 0.4217], ["Ga", 0.0, 0.5, 0.3796], ["Ga", 0.1667, 0.8333, 0.3796], ["Ga", 0.0, 0.0, 0.3796], ["Ga", 0.1667, 0.3333, 0.3796], ["Ga", 0.3333, 0.6667, 0.3796], ["Ga", 0.3333, 0.1667, 0.3796], ["Ga", 0.5, 0.5, 0.3796], ["Ga", 0.6667, 0.8333, 0.3796], ["Ga", 0.5, 0.0, 0.3796], ["Ga", 0.6667, 0.3333, 0.3796], ["Ga", 0.8333, 0.6667, 0.3796], ["Ga", 0.8333, 0.1667, 0.3796], ["N", 0.1667, 0.6667, 0.3659], ["N", 0.3333, 1.0, 0.3659], ["N", 0.1667, 0.1667, 0.3659], ["N", 0.3333, 0.5, 0.3659], ["N", 0.5, 0.8333, 0.3659], ["N", 0.5, 0.3333, 0.3659], ["N", 0.6667, 0.6667, 0.3659], ["N", 0.8333, 1.0, 0.3659], ["N", 0.6667, 0.1667, 0.3659], ["N", 0.8333, 0.5, 0.3659], ["N", 0.0, 0.8333, 0.3659], ["N", 1.0, 0.3333, 0.3659], ["H", 0.3333, 1.0, 0.344], ["H", 0.1667, 0.1667, 0.344], ["H", 0.3333, 0.5, 0.344], ["H", 0.5, 0.8333, 0.344], ["H", 0.6667, 0.6667, 0.344], ["H", 0.6667, 0.1667, 0.344], ["H", 0.8333, 0.5, 0.344], ["H", 0.0, 0.8333, 0.344], ["H", 1.0, 0.3333, 0.344], ["Ga", 0.9971, 0.4967, 0.9996], ["Ga", 0.1639, 0.838, 0.0008], ["Ga", 0.9994, 0.9991, 0.0026], ["Ga", 0.1612, 0.3293, 0.001], ["Ga", 0.3342, 0.6585, 0.9975], ["Ga", 0.3345, 0.1702, 0.0004], ["Ga", 0.5031, 0.4955, 0.0042], ["Ga", 0.664, 0.8288, 0.001], ["Ga", 0.495, 0.9987, 0.0015], ["Ga", 0.6694, 0.3268, 0.9992], ["Ga", 0.8389, 0.6705, 0.9965], ["Ga", 0.8335, 0.1629, 0.002], ["N", 0.1689, 0.6673, 0.0107], ["N", 0.3315, 0.0022, 0.0148], ["N", 0.1668, 0.1664, 0.0145], ["N", 0.3312, 0.4944, 0.0142], ["N", 0.4939, 0.8293, 0.0129], ["N", 0.5058, 0.3298, 0.0147], ["N", 0.6712, 0.6654, 0.0141], ["N", 0.8295, 0.9947, 0.0146], ["N", 0.6653, 0.1596, 0.0147], ["N", 0.8311, 0.5005, 0.0125], ["N", 0.9985, 0.8327, 0.0149], ["N", 0.998, 0.332, 0.0154], ["Ga", 0.1673, 0.6666, 0.0547], ["Ga", 0.333, 0.0006, 0.0562], ["Ga", 0.1672, 0.167, 0.0562], ["Ga", 0.3324, 0.4994, 0.0561], ["Ga", 0.4988, 0.8325, 0.0554], ["Ga", 0.5013, 0.3321, 0.0563], ["Ga", 0.6691, 0.6672, 0.0558], ["Ga", 0.8326, 0.9993, 0.0563], ["Ga", 0.6666, 0.1661, 0.0562], ["Ga", 0.8326, 0.5007, 0.0548], ["Ga", 0.9991, 0.8324, 0.0562], ["Ga", 0.9998, 0.3335, 0.0564], ["N", 0.0, 0.5, 0.0696], ["N", 0.1667, 0.8333, 0.0696], ["N", 0.0, 0.0, 0.0696], ["N", 0.1667, 0.3333, 0.0696], ["N", 0.3333, 0.6667, 0.0696], ["N", 0.3333, 0.1667, 0.0696], ["N", 0.5, 0.5, 0.0696], ["N", 0.6667, 0.8333, 0.0696], ["N", 0.5, 0.0, 0.0696], ["N", 0.6667, 0.3333, 0.0696], ["N", 0.8333, 0.6667, 0.0696], ["N", 0.8333, 0.1667, 0.0696], ["Ga", 0.0, 0.5, 0.1116], ["Ga", 0.1667, 0.8333, 0.1116], ["Ga", 0.0, 0.0, 0.1116], ["Ga", 0.1667, 0.3333, 0.1116], ["Ga", 0.3333, 0.6667, 0.1116], ["Ga", 0.3333, 0.1667, 0.1116], ["Ga", 0.5, 0.5, 0.1116], ["Ga", 0.6667, 0.8333, 0.1116], ["Ga", 0.5, 0.0, 0.1116], ["Ga", 0.6667, 0.3333, 0.1116], ["Ga", 0.8333, 0.6667, 0.1116], ["Ga", 0.8333, 0.1667, 0.1116], ["N", 0.1667, 0.6667, 0.1254], ["N", 0.3333, 1.0, 0.1254], ["N", 0.1667, 0.1667, 0.1254], ["N", 0.3333, 0.5, 0.1254], ["N", 0.5, 0.8333, 0.1254], ["N", 0.5, 0.3333, 0.1254], ["N", 0.6667, 0.6667, 0.1254], ["N", 0.8333, 1.0, 0.1254], ["N", 0.6667, 0.1667, 0.1254], ["N", 0.8333, 0.5, 0.1254], ["N", 0.0, 0.8333, 0.1254], ["N", 1.0, 0.3333, 0.1254], ["Ga", 0.1667, 0.6667, 0.1674], ["Ga", 0.3333, 1.0, 0.1674], ["Ga", 0.1667, 0.1667, 0.1674], ["Ga", 0.3333, 0.5, 0.1674], ["Ga", 0.5, 0.8333, 0.1674], ["Ga", 0.5, 0.3333, 0.1674], ["Ga", 0.6667, 0.6667, 0.1674], ["Ga", 0.8333, 1.0, 0.1674], ["Ga", 0.6667, 0.1667, 0.1674], ["Ga", 0.8333, 0.5, 0.1674], ["Ga", 0.0, 0.8333, 0.1674], ["Ga", 1.0, 0.3333, 0.1674], ["N", 0.0, 0.5, 0.1812], ["N", 0.1667, 0.8333, 0.1812], ["N", 0.0, 0.0, 0.1812], ["N", 0.1667, 0.3333, 0.1812], ["N", 0.3333, 0.6667, 0.1812], ["N", 0.3333, 0.1667, 0.1812], ["N", 0.5, 0.5, 0.1812], ["N", 0.6667, 0.8333, 0.1812], ["N", 0.5, 0.0, 0.1812], ["N", 0.6667, 0.3333, 0.1812], ["N", 0.8333, 0.6667, 0.1812], ["N", 0.8333, 0.1667, 0.1812], ["Ga", 0.0, 0.5, 0.2232], ["Ga", 0.1667, 0.8333, 0.2232], ["Ga", 0.0, 0.0, 0.2232], ["Ga", 0.1667, 0.3333, 0.2232], ["Ga", 0.3333, 0.6667, 0.2232], ["Ga", 0.3333, 0.1667, 0.2232], ["Ga", 0.5, 0.5, 0.2232], ["Ga", 0.6667, 0.8333, 0.2232], ["Ga", 0.5, 0.0, 0.2232], ["Ga", 0.6667, 0.3333, 0.2232], ["Ga", 0.8333, 0.6667, 0.2232], ["Ga", 0.8333, 0.1667, 0.2232], ["N", 0.1667, 0.6667, 0.237], ["N", 0.3333, 1.0, 0.237], ["N", 0.1667, 0.1667, 0.237], ["N", 0.3333, 0.5, 0.237], ["N", 0.5, 0.8333, 0.237], ["N", 0.5, 0.3333, 0.237], ["N", 0.6667, 0.6667, 0.237], ["N", 0.8333, 1.0, 0.237], ["N", 0.6667, 0.1667, 0.237], ["N", 0.8333, 0.5, 0.237], ["N", 0.0, 0.8333, 0.237], ["N", 1.0, 0.3333, 0.237], ["H", 0.3333, 1.0, 0.2589], ["H", 0.1667, 0.1667, 0.2589], ["H", 0.3333, 0.5, 0.2589], ["H", 0.5, 0.8333, 0.2589], ["H", 0.6667, 0.6667, 0.2589], ["H", 0.6667, 0.1667, 0.2589], ["H", 0.8333, 0.5, 0.2589], ["H", 0.0, 0.8333, 0.2589], ["H", 1.0, 0.3333, 0.2589], ["O", 0.8413, 0.582, 0.6864], ["Be", 0.495, 0.2981, 0.7065], ["Be", 0.198, 0.9566, 0.7222], ["O", 0.3294, 0.0374, 0.9175], ["Be", 0.2285, 0.4512, 0.9375], ["Be", 0.9981, 0.4854, 0.9294], ["Be", 0.7624, 0.646, 0.7733], ["O", 0.3618, 0.0011, 0.7316], ["O", 0.5504, 0.5097, 0.8706], ["O", 0.4535, 0.3488, 0.678], ["O", 0.1235, 0.3076, 0.9613], ["O", 0.2915, 0.7899, 0.9349], ["Si", 0.2678, 0.2878, 0.7453], ["O", 0.3594, 0.6691, 0.7862], ["O", 0.1765, 0.1558, 0.7662], ["O", 0.6205, 0.6186, 0.6833], ["Be", 0.3917, 0.0311, 0.6987], ["O", 0.3384, 0.1211, 0.6417], ["Si", 0.9931, 0.8856, 0.8798], ["O", 0.9021, 0.957, 0.8699], ["O", 0.657, 0.3556, 0.8177], ["Si", 0.6124, 0.5311, 0.9027], ["Be", 0.9304, 0.3834, 0.7548], ["Si", 0.4778, 0.8301, 0.6546], ["O", 0.636, 0.4842, 0.7724], ["O", 0.0226, 0.6334, 0.9187], ["Be", 0.7408, 0.2745, 0.6584], ["Be", 0.5672, 0.3497, 0.7517], ["Be", 0.5785, 0.1491, 0.944], ["Si", 0.3665, 0.8681, 0.8612], ["O", 0.6237, 0.0369, 0.7348], ["O", 0.1722, 0.8255, 0.6401], ["O", 0.3435, 0.8126, 0.8287], ["O", 0.4888, 0.458, 0.8188], ["O", 0.971, 0.7694, 0.8569], ["O", 0.0415, 0.4077, 0.8294], ["Be", 0.6824, 0.2635, 0.8391], ["O", 0.3018, 0.4327, 0.762], ["O", 0.8933, 0.724, 0.9592], ["O", 0.8674, 0.8271, 0.6938], ["O", 0.773, 0.5937, 0.9057], ["O", 0.4363, 0.8007, 0.6879], ["Be", 0.9263, 0.6854, 0.8286], ["Si", 0.1838, 0.6786, 0.9113], ["O", 0.9929, 0.1388, 0.9151], ["O", 0.4374, 0.9374, 0.7783], ["O", 0.8112, 0.7454, 0.7498], ["O", 0.4604, 0.0188, 0.9618], ["O", 0.0218, 0.9939, 0.8135], ["Si", 0.1965, 0.9783, 0.6544], ["O", 0.1597, 0.5225, 0.9188], ["O", 0.7768, 0.6402, 0.8097], ["Si", 0.2632, 0.5556, 0.7622], ["Si", 0.7857, 0.0793, 0.7437], ["Be", 0.9263, 0.3393, 0.7083], ["O", 0.8452, 0.9858, 0.7306], ["Si", 0.721, 0.0386, 0.81], ["Si", 0.4146, 0.3516, 0.9413], ["O", 0.6282, 0.7905, 0.9629], ["Si", 0.6371, 0.4836, 0.8075], ["Si", 0.1602, 0.1243, 0.8004], ["Be", 0.3376, 0.1225, 0.8406], ["O", 0.6084, 0.8168, 0.6429], ["Be", 0.6247, 0.0075, 0.8924], ["O", 0.9972, 0.0181, 0.9625], ["Si", 0.4321, 0.8222, 0.8004], ["O", 0.5001, 0.1705, 0.6898], ["O", 0.1332, 0.33, 0.6394], ["O", 0.068, 0.9934, 0.6431], ["O", 0.8166, 0.7052, 0.6415], ["Be", 0.3655, 0.6599, 0.7037], ["O", 0.6484, 0.3974, 0.7214], ["O", 0.0621, 0.9259, 0.7326], ["O", 0.3262, 0.7021, 0.639], ["O", 0.8549, 0.3669, 0.7851], ["O", 0.5116, 0.4995, 0.9637], ["O", 0.9242, 0.4714, 0.7284], ["O", 0.2927, 0.4607, 0.8506], ["Si", 0.9993, 0.4779, 0.8031], ["O", 0.3406, 0.2544, 0.8593], ["O", 0.0559, 0.3813, 0.6871], ["O", 0.3617, 0.0179, 0.8604], ["O", 0.4539, 0.5071, 0.6376], ["O", 0.5919, 0.8772, 0.8102], ["O", 0.6314, 0.2954, 0.6424], ["O", 0.3092, 0.3843, 0.9245], ["Be", 0.0033, 0.8798, 0.9478], ["O", 0.8625, 0.2584, 0.6418], ["Be", 0.9273, 0.1051, 0.8841], ["O", 0.1651, 0.2679, 0.8122], ["O", 0.8712, 0.3418, 0.9182], ["O", 0.7246, 0.3051, 0.8691], ["Be", 0.18, 0.6861, 0.6445], ["O", 0.2324, 0.9648, 0.6877], ["O", 0.5771, 0.2111, 0.7653], ["O", 0.8945, 0.2442, 0.7359], ["O", 0.2952, 0.1154, 0.8107], ["O", 0.3591, 0.2207, 0.9623], ["O", 0.8402, 0.0668, 0.8313], ["O", 0.855, 0.1644, 0.9617], ["Be", 0.9045, 0.6794, 0.9235], ["Si", 0.7982, 0.4525, 0.7074], ["Si", 0.0267, 0.372, 0.6527], ["O", 0.5079, 0.8978, 0.8762], ["O", 0.7992, 0.3253, 0.6884], ["Si", 0.8992, 0.8714, 0.7278], ["O", 0.7836, 0.0737, 0.7779], ["O", 0.2344, 0.7515, 0.8803], ["O", 0.5563, 0.6336, 0.9167], ["O", 0.2803, 0.6227, 0.7312], ["Si", 0.4706, 0.4999, 0.6713], ["O", 0.0764, 0.2276, 0.8653], ["O", 0.6655, 0.1492, 0.8169], ["Be", 0.9206, 0.9935, 0.8358], ["O", 0.9976, 0.6112, 0.8142], ["O", 0.617, 0.124, 0.9137], ["O", 0.1522, 0.0313, 0.8787], ["Si", 0.9929, 0.1562, 0.9482], ["Si", 0.7852, 0.6864, 0.6754], ["O", 0.5356, 0.3755, 0.9188], ["O", 0.096, 0.4904, 0.7736], ["Be", 0.6876, 0.266, 0.7922], ["Be", 0.8369, 0.3072, 0.952], ["Be", 0.1855, 0.1817, 0.8722], ["Si", 0.5, 0.0488, 0.7524], ["Si", 0.3097, 0.9396, 0.9436], ["O", 0.0522, 0.5274, 0.6409], ["O", 0.3556, 0.6052, 0.9587], ["O", 0.9857, 0.8476, 0.914], ["Si", 0.1366, 0.3414, 0.8388], ["O", 0.4962, 0.9772, 0.6427], ["O", 0.7838, 0.1097, 0.8851], ["O", 0.3489, 0.5193, 0.6882], ["Si", 0.5163, 0.645, 0.949], ["O", 0.1848, 0.2765, 0.7165], ["O", 0.9644, 0.4507, 0.9624], ["O", 0.4147, 0.2921, 0.737], ["Be", 0.2872, 0.0324, 0.8876], ["Si", 0.7599, 0.2386, 0.8954], ["Be", 0.4835, 0.2334, 0.6609], ["O", 0.1718, 0.9058, 0.963], ["Si", 0.4174, 0.4233, 0.8503], ["Be", 0.2008, 0.389, 0.6972], ["O", 0.6838, 0.2767, 0.9616]]}, "structure_after_r2scan": {"lattice_angstrom": [[9.567, 5.524, 0.0], [-9.567, 5.524, 0.0], [0.0, 0.0, 46.542]], "sites_fractional": [["Ga", 0.0013, 0.5035, 0.6001], ["Ga", 0.1664, 0.8353, 0.5992], ["Ga", 0.0084, 0.9999, 0.6063], ["Ga", 0.1685, 0.3355, 0.6011], ["Ga", 0.337, 0.6685, 0.5997], ["Ga", 0.3346, 0.1658, 0.6027], ["Ga", 0.498, 0.5033, 0.6012], ["Ga", 0.6627, 0.8316, 0.6052], ["Ga", 0.4999, 0.9987, 0.6034], ["Ga", 0.6618, 0.3309, 0.6038], ["Ga", 0.8301, 0.6713, 0.6043], ["Ga", 0.8367, 0.1751, 0.6033], ["N", 0.1671, 0.6687, 0.5875], ["N", 0.3356, 0.0009, 0.5881], ["N", 0.1688, 0.1676, 0.5895], ["N", 0.3303, 0.501, 0.5871], ["N", 0.5023, 0.8358, 0.5876], ["N", 0.4988, 0.3341, 0.5893], ["N", 0.6658, 0.6697, 0.5887], ["N", 0.8382, 0.0034, 0.5934], ["N", 0.6671, 0.1666, 0.5895], ["N", 0.8308, 0.5015, 0.591], ["N", 0.998, 0.833, 0.5887], ["N", 0.0001, 0.3365, 0.5875], ["Ga", 0.1671, 0.667, 0.546], ["Ga", 0.3347, 0.0006, 0.5466], ["Ga", 0.1667, 0.1661, 0.5475], ["Ga", 0.3328, 0.4999, 0.5461], ["Ga", 0.5012, 0.8344, 0.5467], ["Ga", 0.4996, 0.3332, 0.5473], ["Ga", 0.6667, 0.6678, 0.5473], ["Ga", 0.8341, 0.0, 0.5489], ["Ga", 0.6666, 0.1662, 0.5475], ["Ga", 0.8321, 0.5005, 0.5478], ["Ga", 0.9987, 0.8334, 0.5471], ["Ga", 0.9999, 0.3333, 0.5463], ["N", 0.0, 0.5, 0.5333], ["N", 0.1667, 0.8333, 0.5333], ["N", 0.0, 0.0, 0.5333], ["N", 0.1667, 0.3333, 0.5333], ["N", 0.3333, 0.6667, 0.5333], ["N", 0.3333, 0.1667, 0.5333], ["N", 0.5, 0.5, 0.5333], ["N", 0.6667, 0.8333, 0.5333], ["N", 0.5, 0.0, 0.5333], ["N", 0.6667, 0.3333, 0.5333], ["N", 0.8333, 0.6667, 0.5333], ["N", 0.8333, 0.1667, 0.5333], ["Ga", 0.0, 0.5, 0.4912], ["Ga", 0.1667, 0.8333, 0.4912], ["Ga", 0.0, 0.0, 0.4912], ["Ga", 0.1667, 0.3333, 0.4912], ["Ga", 0.3333, 0.6667, 0.4912], ["Ga", 0.3333, 0.1667, 0.4912], ["Ga", 0.5, 0.5, 0.4912], ["Ga", 0.6667, 0.8333, 0.4912], ["Ga", 0.5, 0.0, 0.4912], ["Ga", 0.6667, 0.3333, 0.4912], ["Ga", 0.8333, 0.6667, 0.4912], ["Ga", 0.8333, 0.1667, 0.4912], ["N", 0.1667, 0.6667, 0.4775], ["N", 0.3333, 1.0, 0.4775], ["N", 0.1667, 0.1667, 0.4775], ["N", 0.3333, 0.5, 0.4775], ["N", 0.5, 0.8333, 0.4775], ["N", 0.5, 0.3333, 0.4775], ["N", 0.6667, 0.6667, 0.4775], ["N", 0.8333, 1.0, 0.4775], ["N", 0.6667, 0.1667, 0.4775], ["N", 0.8333, 0.5, 0.4775], ["N", 0.0, 0.8333, 0.4775], ["N", 1.0, 0.3333, 0.4775], ["Ga", 0.1667, 0.6667, 0.4354], ["Ga", 0.3333, 1.0, 0.4354], ["Ga", 0.1667, 0.1667, 0.4354], ["Ga", 0.3333, 0.5, 0.4354], ["Ga", 0.5, 0.8333, 0.4354], ["Ga", 0.5, 0.3333, 0.4354], ["Ga", 0.6667, 0.6667, 0.4354], ["Ga", 0.8333, 1.0, 0.4354], ["Ga", 0.6667, 0.1667, 0.4354], ["Ga", 0.8333, 0.5, 0.4354], ["Ga", 0.0, 0.8333, 0.4354], ["Ga", 1.0, 0.3333, 0.4354], ["N", 0.0, 0.5, 0.4217], ["N", 0.1667, 0.8333, 0.4217], ["N", 0.0, 0.0, 0.4217], ["N", 0.1667, 0.3333, 0.4217], ["N", 0.3333, 0.6667, 0.4217], ["N", 0.3333, 0.1667, 0.4217], ["N", 0.5, 0.5, 0.4217], ["N", 0.6667, 0.8333, 0.4217], ["N", 0.5, 0.0, 0.4217], ["N", 0.6667, 0.3333, 0.4217], ["N", 0.8333, 0.6667, 0.4217], ["N", 0.8333, 0.1667, 0.4217], ["Ga", 0.0, 0.5, 0.3796], ["Ga", 0.1667, 0.8333, 0.3796], ["Ga", 0.0, 0.0, 0.3796], ["Ga", 0.1667, 0.3333, 0.3796], ["Ga", 0.3333, 0.6667, 0.3796], ["Ga", 0.3333, 0.1667, 0.3796], ["Ga", 0.5, 0.5, 0.3796], ["Ga", 0.6667, 0.8333, 0.3796], ["Ga", 0.5, 0.0, 0.3796], ["Ga", 0.6667, 0.3333, 0.3796], ["Ga", 0.8333, 0.6667, 0.3796], ["Ga", 0.8333, 0.1667, 0.3796], ["N", 0.1667, 0.6667, 0.3659], ["N", 0.3333, 1.0, 0.3659], ["N", 0.1667, 0.1667, 0.3659], ["N", 0.3333, 0.5, 0.3659], ["N", 0.5, 0.8333, 0.3659], ["N", 0.5, 0.3333, 0.3659], ["N", 0.6667, 0.6667, 0.3659], ["N", 0.8333, 1.0, 0.3659], ["N", 0.6667, 0.1667, 0.3659], ["N", 0.8333, 0.5, 0.3659], ["N", 0.0, 0.8333, 0.3659], ["N", 1.0, 0.3333, 0.3659], ["H", 0.3333, 1.0, 0.344], ["H", 0.1667, 0.1667, 0.344], ["H", 0.3333, 0.5, 0.344], ["H", 0.5, 0.8333, 0.344], ["H", 0.6667, 0.6667, 0.344], ["H", 0.6667, 0.1667, 0.344], ["H", 0.8333, 0.5, 0.344], ["H", 0.0, 0.8333, 0.344], ["H", 1.0, 0.3333, 0.344], ["Ga", 0.9969, 0.4965, 0.9994], ["Ga", 0.1644, 0.8385, 0.0006], ["Ga", 0.9997, 0.9993, 0.0023], ["Ga", 0.1613, 0.3297, 0.0008], ["Ga", 0.3343, 0.6589, 0.9974], ["Ga", 0.3345, 0.1704, 1.0], ["Ga", 0.5032, 0.4957, 0.0039], ["Ga", 0.664, 0.8291, 0.0007], ["Ga", 0.4949, 0.9989, 0.0014], ["Ga", 0.6694, 0.3269, 0.999], ["Ga", 0.8395, 0.6712, 0.9963], ["Ga", 0.8333, 0.1629, 0.0019], ["N", 0.1688, 0.6675, 0.0107], ["N", 0.3319, 0.003, 0.0148], ["N", 0.1671, 0.1669, 0.0144], ["N", 0.3315, 0.4946, 0.0142], ["N", 0.4942, 0.8297, 0.0129], ["N", 0.5059, 0.3303, 0.0145], ["N", 0.6711, 0.6656, 0.0139], ["N", 0.8298, 0.9948, 0.0144], ["N", 0.6655, 0.1598, 0.0146], ["N", 0.8312, 0.5007, 0.0124], ["N", 0.9991, 0.8334, 0.0148], ["N", 0.9981, 0.3319, 0.0153], ["Ga", 0.1673, 0.6666, 0.0546], ["Ga", 0.333, 0.0008, 0.0561], ["Ga", 0.1673, 0.1671, 0.056], ["Ga", 0.3323, 0.4993, 0.056], ["Ga", 0.4987, 0.8326, 0.0553], ["Ga", 0.5013, 0.3322, 0.0561], ["Ga", 0.6691, 0.6672, 0.0556], ["Ga", 0.8326, 0.9993, 0.0562], ["Ga", 0.6666, 0.1661, 0.0561], ["Ga", 0.8324, 0.5007, 0.0546], ["Ga", 0.9991, 0.8325, 0.056], ["Ga", 0.9999, 0.3335, 0.0563], ["N", 0.0, 0.5, 0.0696], ["N", 0.1667, 0.8333, 0.0696], ["N", 0.0, 0.0, 0.0696], ["N", 0.1667, 0.3333, 0.0696], ["N", 0.3333, 0.6667, 0.0696], ["N", 0.3333, 0.1667, 0.0696], ["N", 0.5, 0.5, 0.0696], ["N", 0.6667, 0.8333, 0.0696], ["N", 0.5, 0.0, 0.0696], ["N", 0.6667, 0.3333, 0.0696], ["N", 0.8333, 0.6667, 0.0696], ["N", 0.8333, 0.1667, 0.0696], ["Ga", 0.0, 0.5, 0.1116], ["Ga", 0.1667, 0.8333, 0.1116], ["Ga", 0.0, 0.0, 0.1116], ["Ga", 0.1667, 0.3333, 0.1116], ["Ga", 0.3333, 0.6667, 0.1116], ["Ga", 0.3333, 0.1667, 0.1116], ["Ga", 0.5, 0.5, 0.1116], ["Ga", 0.6667, 0.8333, 0.1116], ["Ga", 0.5, 0.0, 0.1116], ["Ga", 0.6667, 0.3333, 0.1116], ["Ga", 0.8333, 0.6667, 0.1116], ["Ga", 0.8333, 0.1667, 0.1116], ["N", 0.1667, 0.6667, 0.1254], ["N", 0.3333, 1.0, 0.1254], ["N", 0.1667, 0.1667, 0.1254], ["N", 0.3333, 0.5, 0.1254], ["N", 0.5, 0.8333, 0.1254], ["N", 0.5, 0.3333, 0.1254], ["N", 0.6667, 0.6667, 0.1254], ["N", 0.8333, 1.0, 0.1254], ["N", 0.6667, 0.1667, 0.1254], ["N", 0.8333, 0.5, 0.1254], ["N", 0.0, 0.8333, 0.1254], ["N", 1.0, 0.3333, 0.1254], ["Ga", 0.1667, 0.6667, 0.1674], ["Ga", 0.3333, 1.0, 0.1674], ["Ga", 0.1667, 0.1667, 0.1674], ["Ga", 0.3333, 0.5, 0.1674], ["Ga", 0.5, 0.8333, 0.1674], ["Ga", 0.5, 0.3333, 0.1674], ["Ga", 0.6667, 0.6667, 0.1674], ["Ga", 0.8333, 1.0, 0.1674], ["Ga", 0.6667, 0.1667, 0.1674], ["Ga", 0.8333, 0.5, 0.1674], ["Ga", 0.0, 0.8333, 0.1674], ["Ga", 1.0, 0.3333, 0.1674], ["N", 0.0, 0.5, 0.1812], ["N", 0.1667, 0.8333, 0.1812], ["N", 0.0, 0.0, 0.1812], ["N", 0.1667, 0.3333, 0.1812], ["N", 0.3333, 0.6667, 0.1812], ["N", 0.3333, 0.1667, 0.1812], ["N", 0.5, 0.5, 0.1812], ["N", 0.6667, 0.8333, 0.1812], ["N", 0.5, 0.0, 0.1812], ["N", 0.6667, 0.3333, 0.1812], ["N", 0.8333, 0.6667, 0.1812], ["N", 0.8333, 0.1667, 0.1812], ["Ga", 0.0, 0.5, 0.2232], ["Ga", 0.1667, 0.8333, 0.2232], ["Ga", 0.0, 0.0, 0.2232], ["Ga", 0.1667, 0.3333, 0.2232], ["Ga", 0.3333, 0.6667, 0.2232], ["Ga", 0.3333, 0.1667, 0.2232], ["Ga", 0.5, 0.5, 0.2232], ["Ga", 0.6667, 0.8333, 0.2232], ["Ga", 0.5, 0.0, 0.2232], ["Ga", 0.6667, 0.3333, 0.2232], ["Ga", 0.8333, 0.6667, 0.2232], ["Ga", 0.8333, 0.1667, 0.2232], ["N", 0.1667, 0.6667, 0.237], ["N", 0.3333, 1.0, 0.237], ["N", 0.1667, 0.1667, 0.237], ["N", 0.3333, 0.5, 0.237], ["N", 0.5, 0.8333, 0.237], ["N", 0.5, 0.3333, 0.237], ["N", 0.6667, 0.6667, 0.237], ["N", 0.8333, 1.0, 0.237], ["N", 0.6667, 0.1667, 0.237], ["N", 0.8333, 0.5, 0.237], ["N", 0.0, 0.8333, 0.237], ["N", 1.0, 0.3333, 0.237], ["H", 0.3333, 1.0, 0.2589], ["H", 0.1667, 0.1667, 0.2589], ["H", 0.3333, 0.5, 0.2589], ["H", 0.5, 0.8333, 0.2589], ["H", 0.6667, 0.6667, 0.2589], ["H", 0.6667, 0.1667, 0.2589], ["H", 0.8333, 0.5, 0.2589], ["H", 0.0, 0.8333, 0.2589], ["H", 1.0, 0.3333, 0.2589], ["O", 0.8446, 0.5864, 0.6865], ["Be", 0.499, 0.3015, 0.7068], ["Be", 0.2001, 0.9599, 0.7227], ["O", 0.3323, 0.0389, 0.9175], ["Be", 0.2261, 0.449, 0.937], ["Be", 0.997, 0.4847, 0.9292], ["Be", 0.764, 0.6501, 0.7734], ["O", 0.3642, 0.0054, 0.7321], ["O", 0.5515, 0.5129, 0.8703], ["O", 0.4568, 0.3512, 0.6781], ["O", 0.1232, 0.3072, 0.9611], ["O", 0.2893, 0.789, 0.9346], ["Si", 0.2707, 0.2896, 0.7454], ["O", 0.3645, 0.6729, 0.7858], ["O", 0.18, 0.157, 0.7661], ["O", 0.6226, 0.6213, 0.6831], ["Be", 0.3936, 0.036, 0.6995], ["O", 0.3411, 0.123, 0.6419], ["Si", 0.9966, 0.8877, 0.8795], ["O", 0.905, 0.9582, 0.8696], ["O", 0.6616, 0.3601, 0.8178], ["Si", 0.6124, 0.5343, 0.9025], ["Be", 0.9347, 0.3877, 0.755], ["Si", 0.4802, 0.8308, 0.6548], ["O", 0.6402, 0.4877, 0.7725], ["O", 0.021, 0.6323, 0.9184], ["Be", 0.7426, 0.2763, 0.6588], ["Be", 0.5705, 0.3533, 0.7519], ["Be", 0.5778, 0.1472, 0.9439], ["Si", 0.3681, 0.8678, 0.8613], ["O", 0.6256, 0.0408, 0.7352], ["O", 0.1747, 0.8271, 0.6405], ["O", 0.346, 0.8125, 0.8288], ["O", 0.4917, 0.4602, 0.8185], ["O", 0.9757, 0.7716, 0.8568], ["O", 0.0429, 0.4079, 0.8291], ["Be", 0.6841, 0.2656, 0.8391], ["O", 0.3042, 0.4343, 0.762], ["O", 0.8944, 0.7257, 0.9591], ["O", 0.8689, 0.8312, 0.6936], ["O", 0.773, 0.5993, 0.9056], ["O", 0.4393, 0.801, 0.688], ["Be", 0.9308, 0.6894, 0.8284], ["Si", 0.1822, 0.6778, 0.911], ["O", 0.9927, 0.1393, 0.915], ["O", 0.4399, 0.9408, 0.7787], ["O", 0.8117, 0.7474, 0.7494], ["O", 0.4605, 0.0171, 0.9618], ["O", 0.0225, 0.9929, 0.813], ["Si", 0.1992, 0.9806, 0.6547], ["O", 0.1584, 0.5217, 0.9185], ["O", 0.7807, 0.6447, 0.8096], ["Si", 0.2662, 0.5578, 0.7622], ["Si", 0.7879, 0.0831, 0.7438], ["Be", 0.9298, 0.3438, 0.7086], ["O", 0.8454, 0.9886, 0.7303], ["Si", 0.725, 0.0422, 0.8101], ["Si", 0.4151, 0.3531, 0.941], ["O", 0.627, 0.7909, 0.9627], ["Si", 0.6412, 0.4876, 0.8076], ["Si", 0.162, 0.1239, 0.8003], ["Be", 0.3399, 0.1229, 0.8406], ["O", 0.6097, 0.8167, 0.6427], ["Be", 0.6252, 0.005, 0.8926], ["O", 0.9968, 0.0183, 0.9623], ["Si", 0.4359, 0.8249, 0.8005], ["O", 0.5037, 0.1735, 0.69], ["O", 0.1339, 0.3311, 0.6394], ["O", 0.0711, 0.9953, 0.6429], ["O", 0.8186, 0.708, 0.6415], ["Be", 0.3681, 0.6603, 0.7039], ["O", 0.6524, 0.4009, 0.7216], ["O", 0.0632, 0.9291, 0.7326], ["O", 0.3279, 0.7035, 0.6391], ["O", 0.8581, 0.3701, 0.785], ["O", 0.5107, 0.5005, 0.9634], ["O", 0.9285, 0.4765, 0.7285], ["O", 0.2945, 0.4624, 0.8501], ["Si", 0.0024, 0.4804, 0.8031], ["O", 0.3436, 0.2564, 0.8591], ["O", 0.0585, 0.3832, 0.6873], ["O", 0.365, 0.0185, 0.8604], ["O", 0.4547, 0.5077, 0.6377], ["O", 0.5958, 0.8807, 0.8101], ["O", 0.6333, 0.297, 0.6426], ["O", 0.3082, 0.3836, 0.9242], ["Be", 0.0026, 0.8812, 0.9475], ["O", 0.864, 0.2606, 0.6419], ["Be", 0.9284, 0.1056, 0.8838], ["O", 0.1664, 0.2671, 0.8122], ["O", 0.8705, 0.3406, 0.9181], ["O", 0.7223, 0.304, 0.8694], ["Be", 0.1825, 0.6879, 0.645], ["O", 0.2353, 0.9685, 0.6881], ["O", 0.5798, 0.2151, 0.7657], ["O", 0.8973, 0.2479, 0.7359], ["O", 0.2965, 0.1147, 0.8108], ["O", 0.3616, 0.2225, 0.9621], ["O", 0.8447, 0.0698, 0.8312], ["O", 0.8547, 0.1642, 0.9616], ["Be", 0.9055, 0.6814, 0.9232], ["Si", 0.8023, 0.4573, 0.7076], ["Si", 0.0283, 0.3735, 0.6531], ["O", 0.5078, 0.8945, 0.8766], ["O", 0.8032, 0.3307, 0.6884], ["Si", 0.9004, 0.8749, 0.7278], ["O", 0.7874, 0.0775, 0.778], ["O", 0.234, 0.7517, 0.88], ["O", 0.5538, 0.6348, 0.9165], ["O", 0.2805, 0.6216, 0.7309], ["Si", 0.4728, 0.5016, 0.6714], ["O", 0.0792, 0.2292, 0.8654], ["O", 0.6695, 0.1528, 0.8169], ["Be", 0.923, 0.9943, 0.8354], ["O", 0.001, 0.6141, 0.814], ["O", 0.6178, 0.1213, 0.9139], ["O", 0.156, 0.0333, 0.8785], ["Si", 0.9924, 0.1562, 0.948], ["Si", 0.7877, 0.6899, 0.6755], ["O", 0.5364, 0.3786, 0.9185], ["O", 0.0995, 0.4934, 0.7736], ["Be", 0.6918, 0.2701, 0.7924], ["Be", 0.8361, 0.3064, 0.9518], ["Be", 0.1886, 0.1839, 0.8721], ["Si", 0.5027, 0.0528, 0.7531], ["Si", 0.3098, 0.9395, 0.9434], ["O", 0.0546, 0.529, 0.641], ["O", 0.354, 0.6055, 0.9588], ["O", 0.9893, 0.8496, 0.9138], ["Si", 0.1381, 0.3417, 0.8386], ["O", 0.4984, 0.9775, 0.6426], ["O", 0.7841, 0.1088, 0.8848], ["O", 0.3509, 0.5206, 0.6881], ["Si", 0.5142, 0.6458, 0.9489], ["O", 0.1885, 0.2775, 0.7164], ["O", 0.9635, 0.4505, 0.9623], ["O", 0.4184, 0.2956, 0.7371], ["Be", 0.291, 0.0343, 0.8875], ["Si", 0.759, 0.2366, 0.8954], ["Be", 0.4858, 0.2355, 0.6613], ["O", 0.1734, 0.9078, 0.9631], ["Si", 0.4194, 0.4253, 0.8499], ["Be", 0.2033, 0.3909, 0.6976], ["O", 0.6831, 0.2758, 0.9615]]}, "definitions": "The barrier for holes is the channel's valence edge less the insulator's, and that for electrons is the insulator's conduction edge less the channel's. By our own rule, the glass's valence edge passes over one filled level for every 20 anions, which in oxides usually puts it 0.2 to 0.7 eV under the highest, and with nitrogen can put it further. Its conduction edge passes over up to as many empty levels that are spread over fewer than ten atoms.", "run_times": ["r²SCAN and HSE06 on the channel's crystal (4 atoms): 11 s on 16 vCPUs (Intel Xeon).", "melt, quench and vibrations of the glass with PET-MAD, 6 runs (130 atoms): 3,384 to 3,526 s each on 4 vCPUs (AMD EPYC).", "r²SCAN relaxation of the glass in the DFT code, 6 runs (130 atoms): 120 to 765 s each on 16 vCPUs (AMD EPYC, Intel Xeon).", "levels of the glass in the DFT code, once with HSE06 and twice with dielectric-dependent PBE0, 6 runs (130 atoms): 273 to 659 s each on 16 vCPUs (AMD EPYC, Intel Xeon).", "melt and quench of the insulator on the channel with PET-MAD, 10 runs (312 atoms): 750 to 2,808 s each on 16 vCPUs (AMD EPYC, Intel Xeon).", "r²SCAN relaxation of the stack in the DFT code, 10 runs (402 atoms): 304 to 641 s each on 16 vCPUs (AMD EPYC, Intel Xeon)."]}